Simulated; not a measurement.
{"series": "Crystals of M(acac)(Me)2 (acac is CC(=O)C=C(C)[O-]; Me is [CH3-])", "what_changes": "the metal M, or the crystal's form", "about": "These values are gathered from the members' own records, and the series may have further members that aren't given here. A pair of members is compared in the methods that have both. The methods disagree on it if two put it in opposite orders, each by more than any stated margin, and it's otherwise too close to tell if one is within that margin. Signs are counted likewise. A percentage is null where the mean size is within the margin. Agreement between methods doesn't show that they're right.", "quantities": [{"quantity": "the static energy of sublimation, in kJ/mol", "methods_and_checks": ["Plane-wave PAW DFT in VASP 6.6.1, at 520 eV, without spin–orbit coupling. rev-vdW-DF2 relaxed the crystal, with its cell and in its starting symmetry unless a mode at Γ proved clearly unstable, and the free molecule. r²SCAN-D4, r²SCAN+rVV10 and, in all but the dearest crystals, PBE0-D4 are single points on those structures. The compound is taken to stay this crystal and to evaporate whole: melting, other crystal forms, the loss of a ligand and decomposition weren't calculated, so a value doesn't show that it can be sublimed. In a check against measurements, rev-vdW-DF2 met our marks for enthalpies and temperatures, but missed our mark for changes between like compounds. They're mostly halides, carbonyls, cyclopentadienyls and β-diketonates, with no amide or alkoxide. Some vibrations, single points and gases' shapes were redone after its first scores. On 69 measured crystals the enthalpy's mean error was 13% in rev-vdW-DF2, 13% in r²SCAN-D4, 19% in r²SCAN+rVV10 and 11% in PBE0-D4, with biases of +8%, +3%, +17% and +3%. Part of that is the measurements', as two of one compound differ by 13% on average, in the 39 that have several. In rev-vdW-DF2 the change between 92 like pairs was off by 14 kJ/mol (81% of its mean size), with the right sign in 40 of the 53 changes of 10 kJ/mol or more. On 29, the kelvins at which a measured pressure is reached were off by 8%, 12%, 8% and 12%, in that order of methods, and the pressures by a mean 1.0, 1.6, 1.0 and 1.7 powers of ten. For the 16 metal-organics, hypothetical packings included, log10 of the calculated pressure over the measured one averaged +1.2, +1.9, +0.1 and +2.4, and 9 M(acac)3's entropies of sublimation were 12 to 20% too high, which r²SCAN+rVV10's high enthalpies offset. Hypothetical packings were off by 24% in 25 enthalpies and 15% in 6 temperatures, in rev-vdW-DF2. The worst temperature, ZrBr4's, was off by -44%."], "members": [{"member": "Ga(acac)(Me)2 in P-1, hypothetical, packed as its analogue in COD 7204140", "rev-vdW-DF2": 79.0, "r²SCAN-D4": 78.7, "r²SCAN+rVV10": 85.3, "PBE0-D4": 79.0}, {"member": "In(acac)(Me)2 in P-1, COD 7204140", "note": "Free In(acac)(Me)2 has 1 mode under 15 cm⁻¹ in size. Unless it's only a group's turning, such a mode swings too far in the harmonic model, and each may overstate the pressure two to four times.", "rev-vdW-DF2": 96.6, "r²SCAN-D4": 97.1, "r²SCAN+rVV10": 107.0, "PBE0-D4": 92.3}], "agreement": {"margin": 2.0, "all methods": {"on_each_member's_sign": {"agree": 2, "disagree": 0}, "on_each_pair's_order": {"agree": 1, "disagree": 0}}, "r²SCAN-D4 against rev-vdW-DF2": {"on_each_member's_sign": {"agree": 2, "disagree": 0}, "on_each_pair's_order": {"agree": 1, "disagree": 0}, "mean_difference": 0.1, "mean_absolute_difference_as_percent_of_the_mean_size": 0.5, "mean_absolute_difference_in_changes_between_members_as_percent_of_their_mean_size": 4.5}, "r²SCAN+rVV10 against rev-vdW-DF2": {"on_each_member's_sign": {"agree": 2, "disagree": 0}, "on_each_pair's_order": {"agree": 1, "disagree": 0}, "mean_difference": 8.35, "mean_absolute_difference_as_percent_of_the_mean_size": 9.5, "mean_absolute_difference_in_changes_between_members_as_percent_of_their_mean_size": 23.3}, "PBE0-D4 against rev-vdW-DF2": {"on_each_member's_sign": {"agree": 2, "disagree": 0}, "on_each_pair's_order": {"agree": 1, "disagree": 0}, "mean_difference": -2.15, "mean_absolute_difference_as_percent_of_the_mean_size": 2.4, "mean_absolute_difference_in_changes_between_members_as_percent_of_their_mean_size": 24.4}}}, {"quantity": "the temperature at which the crystal's vapour pressure is 133 Pa, in K", "methods_and_checks": ["Plane-wave PAW DFT in VASP 6.6.1, at 520 eV, without spin–orbit coupling. rev-vdW-DF2 relaxed the crystal, with its cell and in its starting symmetry unless a mode at Γ proved clearly unstable, and the free molecule. r²SCAN-D4, r²SCAN+rVV10 and, in all but the dearest crystals, PBE0-D4 are single points on those structures. The compound is taken to stay this crystal and to evaporate whole: melting, other crystal forms, the loss of a ligand and decomposition weren't calculated, so a value doesn't show that it can be sublimed. Every method shares rev-vdW-DF2's harmonic vibrations. The crystal has no thermal expansion or disorder, which overstates the entropy of sublimation and the pressure. The gas is ideal, with one conformer and any mirror image. Above its melting point the real pressure is the liquid's, which is lower. In a check against measurements, rev-vdW-DF2 met our marks for enthalpies and temperatures, but missed our mark for changes between like compounds. They're mostly halides, carbonyls, cyclopentadienyls and β-diketonates, with no amide or alkoxide. Some vibrations, single points and gases' shapes were redone after its first scores. On 69 measured crystals the enthalpy's mean error was 13% in rev-vdW-DF2, 13% in r²SCAN-D4, 19% in r²SCAN+rVV10 and 11% in PBE0-D4, with biases of +8%, +3%, +17% and +3%. Part of that is the measurements', as two of one compound differ by 13% on average, in the 39 that have several. In rev-vdW-DF2 the change between 92 like pairs was off by 14 kJ/mol (81% of its mean size), with the right sign in 40 of the 53 changes of 10 kJ/mol or more. On 29, the kelvins at which a measured pressure is reached were off by 8%, 12%, 8% and 12%, in that order of methods, and the pressures by a mean 1.0, 1.6, 1.0 and 1.7 powers of ten. For the 16 metal-organics, hypothetical packings included, log10 of the calculated pressure over the measured one averaged +1.2, +1.9, +0.1 and +2.4, and 9 M(acac)3's entropies of sublimation were 12 to 20% too high, which r²SCAN+rVV10's high enthalpies offset. Hypothetical packings were off by 24% in 25 enthalpies and 15% in 6 temperatures, in rev-vdW-DF2. The worst temperature, ZrBr4's, was off by -44%."], "members": [{"member": "Ga(acac)(Me)2 in P-1, hypothetical, packed as its analogue in COD 7204140", "rev-vdW-DF2": 273.0, "r²SCAN-D4": 272.0, "r²SCAN+rVV10": 297.0, "PBE0-D4": 273.0}, {"member": "In(acac)(Me)2 in P-1, COD 7204140", "note": "Free In(acac)(Me)2 has 1 mode under 15 cm⁻¹ in size. Unless it's only a group's turning, such a mode swings too far in the harmonic model, and each may overstate the pressure two to four times.", "rev-vdW-DF2": 325.0, "r²SCAN-D4": 327.0, "r²SCAN+rVV10": 363.0, "PBE0-D4": 309.0}], "agreement": {"margin": 5.0, "all methods": {"on_each_member's_sign": {"agree": 2, "disagree": 0}, "on_each_pair's_order": {"agree": 1, "disagree": 0}}, "r²SCAN-D4 against rev-vdW-DF2": {"on_each_member's_sign": {"agree": 2, "disagree": 0}, "on_each_pair's_order": {"agree": 1, "disagree": 0}, "mean_difference": 0.5, "mean_absolute_difference_as_percent_of_the_mean_size": 0.5, "mean_absolute_difference_in_changes_between_members_as_percent_of_their_mean_size": 5.8}, "r²SCAN+rVV10 against rev-vdW-DF2": {"on_each_member's_sign": {"agree": 2, "disagree": 0}, "on_each_pair's_order": {"agree": 1, "disagree": 0}, "mean_difference": 31.0, "mean_absolute_difference_as_percent_of_the_mean_size": 10.4, "mean_absolute_difference_in_changes_between_members_as_percent_of_their_mean_size": 26.9}, "PBE0-D4 against rev-vdW-DF2": {"on_each_member's_sign": {"agree": 2, "disagree": 0}, "on_each_pair's_order": {"agree": 1, "disagree": 0}, "mean_difference": -8.0, "mean_absolute_difference_as_percent_of_the_mean_size": 2.7, "mean_absolute_difference_in_changes_between_members_as_percent_of_their_mean_size": 30.8}}}]}